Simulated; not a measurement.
{"formula": "ZrO2", "space_group": "Pca2_1", "property": "point defect", "of": {"defect": "C on O's site", "site": ["O", "4a", 0.1342, 0.4323, 0.3582]}, "method": {"name": "HSE06 supercell at one k-point, with the atoms relaxed from where r²SCAN left them after a search in PBEsol, and corrected for its size, with r²SCAN's changes of energy in a larger supercell of 192 atoms", "program": "VASP 6.6.1, with our DFT code for the band gap and the permittivities, and pydefect 0.10.1 for the correction", "known_error": "Only two deep acceptors' levels were checked, which were 0.06 and 0.13 eV deeper than measured; those tests had no larger supercell and no relaxation in the hybrid."}, "notes": ["The remaining notes are on the crystal's structure and ground state.", "The gap in r²SCAN is typically 20 to 30% too narrow, by our tests."], "caution": "Some of these results are doubtful; see the notes after them.", "values": {"host_band_gap_eV": 5.51, "stable_charges": [4, 3, 2, 0, -2], "further_charges_may_be_stable": true, "transition_levels": [{"charges": "+4/+3", "above_valence_band_eV": 2.54, "below_conduction_band_eV": 2.96}, {"charges": "+3/+2", "above_valence_band_eV": 2.71, "below_conduction_band_eV": 2.79}, {"charges": "+2/0", "above_valence_band_eV": 3.05, "below_conduction_band_eV": 2.46}, {"charges": "0/-2", "above_valence_band_eV": 3.22, "below_conduction_band_eV": 2.29}], "capture_of_a_carrier": {"charge_before": 3, "captures": "electron", "zero_phonon_line_eV": 2.79, "relaxation_energy_eV": 1.16, "mean_phonon_energy_meV": 69, "huang_rhys_factor": 16.8, "classical_barrier_to_nonradiative_capture_eV": 0.58, "emission_peak_if_radiative_eV": 1.63, "emission_width_at_300_K_eV": 0.71}}, "structure": {"cell": {"a": 5.287, "b": 5.073, "c": 5.098}, "sites": [["Zr", "4a", 0.0306, 0.2336, 0], ["O", "4a", 0.1342, 0.4323, 0.3582], ["O", "4a", 0.2294, 0.9637, 0.7512]], "relaxed_in": "r²SCAN", "starting_structure": "a calculated one from the Materials Project"}, "ground_state": {"method": "r²SCAN", "program": "our DFT code", "energy_above_hull_meV_per_atom": 17, "magnetic_order": "none"}, "notes_on_the_results": {"notes": ["Charges from +4 to −2 were calculated, in a supercell of 96 atoms whose images lie 10.6 Å apart. There, at one mean-value k-point, away from Γ, VASP relaxed 96 defect structures with PBEsol, and then, with r²SCAN, the best at each charge that the defect held. A relaxation stops, often at its first step in the second functional, once it is predicted to gain under 4 meV more in the first or 8 meV in the second, and that gain is counted. One that runs out of steps may have up to 50 meV left. The size correction (after Kumagai and Oba) uses a static permittivity of 22 to 28 by axis. Each of two sites of O had its own search through the charges. The numbers here are for the site O1, on which the defect costs least in r²SCAN, to within 0.05 eV, at a charge of +2.", "VASP then relaxed the perfect cell and seven of the defect's structures in HSE06, on the same lattice. The perfect cell's atoms moved by up to 0.02 Å, which gained 0.04 eV, and the defect's structures were given the same moves beforehand. The valence-band top is the perfect cell's highest level, moved by r²SCAN's step from its k-point to the true top. The gap of 5.51 eV is HSE06's by our DFT code on r²SCAN's structure, plus the 0.01 eV by which relaxing widened it at the cell's k-point.", "With r²SCAN, VASP also relaxed the states that are stable or nearly so in a larger supercell, of 192 atoms whose images lie 14.4 Å apart, and corrected them likewise. That changed their energies by +0.23 eV at +4, +0.10 eV at +3, +0.02 eV at +2, −0.02 eV at +1, −0.02 eV at 0, −0.01 eV at −1 and +0.03 eV at −2. HSE06 wasn't run in that cell, and its energies at those charges are given the same changes. A still larger cell might move a level by up to as much again, either way.", "As the Fermi level rises through the gap, the defect's charge goes from +4 to +3, then +2, then 0, then −2. (+4/+3) lies 2.54 eV above the valence-band top and 2.96 eV below the conduction-band bottom. (+3/+2) lies 2.71 eV above the valence-band top and 2.79 eV below the conduction-band bottom. (+2/0) lies 3.05 eV above the valence-band top and 2.46 eV below the conduction-band bottom. It takes more than one electron at once, but there the charge +1 lies 0.06 eV higher, so near that a negative U isn't shown. (0/−2) lies 3.22 eV above the valence-band top and 2.29 eV below the conduction-band bottom. It takes more than one electron at once, but there the charge −1 lies 0.05 eV higher, so near that a negative U isn't shown.", "Counting from the valence-band top, the study from r²SCAN's energies, in HSE06's gap of 5.50 eV on r²SCAN's structure, has (+4/+3) at 2.41 eV; (+3/+2) at 2.65 eV; (+2/+1) at 2.95 eV; (+1/−1) at 2.97 eV; (−1/−2) at 3.26 eV.", "At a charge of −2, it has 4 Zr at 2.08 to 2.33 Å, where O had 3 Zr at 2.04 to 2.16 Å, and lies 0.5 Å off the site. At a charge of 0, it has 1 O at 1.52 Å and 3 Zr at 2.20 Å, where O had 3 Zr at 2.04 to 2.16 Å, and lies 0.6 Å off the site. At a charge of +2, it has 2 O at 1.44 to 1.49 Å, where O had 3 Zr at 2.04 to 2.16 Å, and lies 1.6 Å off the site. At a charge of +3, with one unpaired electron and 49% of the atoms' spin on one C, it has 2 O at 1.39 Å, where O had 3 Zr at 2.04 to 2.16 Å, and lies 1.6 Å off the site. At a charge of +4, it has 2 O at 1.31 Å, where O had 3 Zr at 2.04 to 2.16 Å, and lies 1.8 Å off the site.", "The defect's own relaxation in HSE06 gained 0.04 eV at +4, 0.02 eV at +3, 0.02 eV at +2, 0.01 eV at +1, 0.02 eV at 0, 0.01 eV at −1 and 0.01 eV at −2.", "At a charge of +3 the defect can capture an electron from the conduction-band bottom, which frees 2.79 eV. The atoms then move, by 2.2 amu^½ Å in mass-weighted distance, and give 1.16 eV to phonons, so the emission peaks at 1.63 eV. Of that relaxation, 0.27 eV is the correction for the cell's size, mostly for the ions' polarisation beyond it. The motion and its forces are only those within the cell. By the forces that set off that motion, the phonons' mean energy is 69 meV, and so the Huang–Rhys factor is 17. That makes the band 0.66 eV wide at half its height in the cold, and 0.71 eV at 300 K. The two states' parabolas cross 0.58 eV up, which is the classical barrier to capture without light. Any error in HSE06's gap passes into these energies. Stiff modes rule the phonons' mean energy, so the Huang–Rhys factor is a lower bound. In our one test, HSE06 put the emission of C in GaN 0.6 eV too low.", "The levels on the other site are only for information, and are from r²SCAN's energies in the first supercell, counted from HSE06's valence-band top. On O2 it costs 0.03 eV less in mid-gap, and has (+4/+2) at 2.81 eV; (+2/−2) at 2.91 eV.", "No charge more positive than +4 was calculated, though it may reach one, so a level may be missing. Only the nearest neighbours are listed, so longer bonds may be left out. An element's sites are numbered in the order in which the structure lists them.", "The charge +3 is stable by only 0.08 eV, which is within this method's error, so it may not be stable at all. HSE06 often makes so wide a gap too narrow, by a few tenths of an eV or, in the widest, by over 2 eV, so levels may lie further from one edge or both than is given, and one just inside the true gap may be missed.", "The remaining notes are on the crystal's structure and ground state.", "The crystal lies 17 meV per atom above another structure of this formula, a measured one (COD 2300296) in space group P2_1/c."]}, "run_times": {"this_property": ["Our DFT code, r²SCAN single point (12 atoms, 72 k-points): 4 s on 4 vCPUs (AMD EPYC).", "Our DFT code, HSE06 single point with band energies (12 atoms, 36 k-points, bands at 8 k-points): 55 s on 16 vCPUs (Intel Xeon).", "Our DFT code, r²SCAN single point with band energies (12 atoms, 128 k-points, bands at 4 k-points): 6 s on 4 vCPUs (AMD EPYC).", "Our DFT code, r²SCAN DFPT Γ-point phonons, permittivity and Born charges with their ground state (12 atoms, 72 k-points, further k-points of its own for the field's response): 13 s on 16 vCPUs (AMD EPYC).", "pydefect, finite-size charge corrections, 98 runs: 2 to 3 s each on 4 vCPUs, summing to 4.1 min.", "Its runs, timed or not, include those on the perfect crystal, and the semilocal search for the defect's structures."]}}